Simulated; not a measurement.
{"formula": "YScRuO6", "space_group": "P-31c", "property": "plasma frequency and Fermi velocity", "method": {"name": "r²SCAN", "program": "The DFT code and BoltzTraP2 26.3.1", "known_error": "In our tests on 28 metals, its plasma frequencies missed the measured ones by 13% in the median and were mostly too high, most of all in the magnets Fe and FeSn, at 1.7 and 2.6 times the measured."}, "notes": ["BoltzTraP2 interpolated the bands from 315 irreducible k-points. The sums over the Fermi surface are at 300 K, without spin–orbit coupling. The plasma frequency is Drude's, unscreened. All electrons are taken to have one mean free path λ, which isn't calculated. Correlations that make electrons heavier are left out.", "These are the figures of the magnetic order that is given, and can change much with that order.", "The remaining notes are on the crystal's structure and ground state.", "Without a U, r²SCAN can turn an insulating oxide or halide with moments into a metal.", "r²SCAN can give a metal moments that are too large, or that the real one lacks, and can choose the wrong order."], "caution": "The crystal's structure or ground state is in some doubt; see the notes after the results.", "structure": {"cell": {"a": 5.228, "c": 9.568}, "sites": [["Y", "2b", 0, 0, 0], ["Sc", "2c", "1/3", "2/3", 0.25], ["Ru", "2d", "2/3", "1/3", 0.25], ["O", "12i", 0.0254, 0.3681, 0.6379]], "relaxed_in": "r²SCAN", "starting_structure": "a calculated one from the Alexandria database"}, "values": {"plasma_frequency_eV": 1.06, "rms_fermi_velocity_1e5_m_per_s": 1.17, "resistivity_times_mean_free_path_1e-16_ohm_m2": 54.8, "lowest_plasma_frequency_eV": 0.97, "highest_plasma_frequency_eV": 1.22, "resistivity_times_mean_free_path_along_best_axis_1e-16_ohm_m2": 41.1, "resistivity_times_mean_free_path_along_worst_axis_1e-16_ohm_m2": 65.7, "spin_polarisation_of_current_percent": 100}, "ground_state": {"method": "r²SCAN", "program": "dft", "energy_above_hull_meV_per_atom": 84, "magnetic_order": "ferromagnetic"}, "notes_on_the_results": {"notes": ["The plasma frequency is 0.97 eV in the ab plane and 1.22 along c, with a root mean square of 1.06.", "The resistivity times λ is 65.7 × 10⁻¹⁶ Ω m² in the ab plane and 41.1 along c, with a harmonic mean of 54.8.", "The mean plasma frequency is 1.06 eV for the majority spin and 0.00 eV for the minority spin, which add in squares. In these sums the two spins have 0.39 and 0.00 states per eV and atom. With one relaxation time, the current's spin polarisation is 100%, in favour of the majority spin.", "The remaining notes are on the crystal's structure and ground state.", "The Ru ions lie on a symmetry axis and, by a rough count from the net moment, may have their d level partly filled. Uniform strains that split it led to no clearly lower state, but no run started from a Jahn–Teller distortion that alternates from ion to ion. So r²SCAN could have missed a gap that needs such a distortion, or an order of the orbitals or charges.", "The ground state leaves out spin–orbit coupling, which is strong on Ru, and can change or remove the moments, and with them the order and any gap."]}, "run_times": {"this_property": ["r²SCAN single point with band energies, 5 runs (18 atoms, 600 k-points, spin-polarised): from 17 s (bands at 50 k-points) to 41 s (bands at 320 k-points) on 16 vCPUs (AMD EPYC), summing to 2.7 min.", "BoltzTraP2, band interpolation and Boltzmann transport, 3 runs (18 atoms, 6 bands): from 3 s (50 irreducible k-points) to 4 s (315 irreducible k-points) on 4 vCPUs (AMD EPYC), summing to 11 s.", "Together these used 43 vCPU-minutes."]}}